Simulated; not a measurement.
{"formula": "Zr6Cu7Zn16", "space_group": "Fm-3m", "property": "Bader charges", "method": {"name": "r²SCAN, with Bader's analysis of the density", "program": "our DFT code", "known_error": "In our tests on over 100 crystals, our DFT code's and VASP's mean charges of an element differed by 0.01 e in the median, and by about 0.3 e at most, in perchlorates, where our DFT code's match a calculation with all the electrons."}, "notes": ["Sites are numbered by element in the order of the structure's list, and are given only where an element's atoms differ by 0.05 e or more.", "A Bader charge is not an oxidation state: in a salt it's usually smaller, and in an alloy it also counts how the atoms share the space.", "Our own script averages the atoms' charges, and gives any maximum of the density on a bond between two like atoms of a non-metal or metalloid to those atoms.", "Electrons between the atoms, as in an electride, count as an atom's unless the density has a maximum there."], "structure": {"cell": {"a": 11.995}, "sites": [["Zr", "24e", 0.3033, 0, 0], ["Cu", "4a", 0, 0, 0], ["Cu", "24d", 0, 0.25, 0.25], ["Zn", "32f", 0.12, 0.12, 0.12], ["Zn", "32f", 0.3319, 0.3319, 0.3319]], "relaxed_in": "r²SCAN", "starting_structure": "a calculated one from the Materials Project"}, "values": {"mean_charges_e": {"Zr": 1.29, "Cu": -0.53, "Zn": -0.25}, "charges_of_unlike_sites_e": {"Cu1": -0.33, "Cu2": -0.56, "Zn1": -0.11, "Zn2": -0.39}, "mean_basin_volumes_Å3": {"Zr": 16.5, "Cu": 14.3, "Zn": 14.5}}, "ground_state": {"method": "r²SCAN", "program": "our DFT code", "energy_above_hull_meV_per_atom": 0, "magnetic_order": "none"}, "run_times": {"this_property": ["Our DFT code, r²SCAN single point with Bader charges (29 atoms, 6×6×6 k-mesh): 34 s on 16 vCPUs (AMD EPYC)."]}}